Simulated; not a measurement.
{"formula": "CH2ClF", "space_group": "P2_1", "property": "spin–orbit splittings at the band edges", "method": {"name": "r²SCAN with spin–orbit coupling", "program": "dft", "known_error": "In our tests on 11 semiconductors with no atom heavier than tellurium, r²SCAN's split-off energies were typically 5% under the measured ones (in Carrier and Wei, arXiv:cond-mat/0403409), while its gaps are usually too narrow, and its spin splittings have had only one test against measurement (Sakano et al., arXiv:1205.3005)."}, "notes": ["The bands, and so the gap, were made self-consistent with spin–orbit coupling, with no atom moved.", "Coordinates of k are in the reciprocal axes of the conventional cell.", "The remaining notes are on the crystal's structure and ground state.", "In a crystal of molecules, the gap in r²SCAN+rVV10 was typically 35 to 45% narrower than by G₀W₀ in our tests."], "structure": {"cell": {"a": 4.968, "b": 4.024, "c": 6.625, "beta": 108.79}, "sites": [["C", "2a", 0.1478, 0, 0.3097], ["H", "2a", 0.0772, 0.4475, 0.7636], ["H", "2a", 0.1962, 0.2617, 0.3418], ["Cl", "2a", 0.3272, 0.8629, 0.1311], ["F", "2a", 0.2484, 0.825, 0.4969]], "relaxed_in": "r²SCAN+rVV10", "starting_structure": "a measured one from the Crystallography Open Database"}, "values": {"r²SCAN_gap_without_the_coupling_eV": 6.58, "r²SCAN_gap_with_the_coupling_eV": 6.58, "valence_top_at": "near k = (0.5, 0.42, 0)", "conduction_bottom_at": "zone-boundary point k = (0.5, 0, 0)", "valence_spin_splitting_meV": 6, "conduction_spin_splitting_meV": 0, "conduction_spin_splitting_coefficient_α_eV_Å": "under 0.05"}, "ground_state": {"method": "r²SCAN+rVV10", "program": "dft", "energy_above_hull_meV_per_atom": 229, "magnetic_order": "none"}, "notes_on_the_results": {"notes": ["Without the coupling, neither edge is a threefold level that lies clear of the other bands, so no split-off energy is given.", "Spins at the valence edge: the band's two branches lie 6.5 meV apart. The edge lies 0.130 Å⁻¹ from the zone-boundary point k = (0.5, 0.5, 0), where time reversal makes them meet, and 5.8 meV higher than the band there. The mean of the two branches is higher at the edge too, and without the coupling the edge already lies 0.13 Å⁻¹ from that point. So it has been moved by something besides the splitting, and no linear coefficient describes it. Close to that point the band's branches part by 2αk, with α of 0.10 eV Å along [0 1 0] and next to nothing across it, which doesn't count as the edge's.", "Spins at the conduction edge: the band's two branches lie within 1 meV of each other. Near the zone-boundary point k = (0.5, 0, 0) they have no splitting that is linear in k, or one with a coefficient under 0.05 eV Å. The fit gives about 0.013, which is too small to be resolved here.", "The remaining notes are on the crystal's structure and ground state.", "Its volume ends 6% smaller than in the measured structure from which it began. The calculation leaves out thermal and zero-point expansion."]}, "run_times": {"this_property": ["r²SCAN single point, 2 runs (10 atoms): 6 s (72 k-points) and 12 s (288 k-points) on 4 vCPUs (AMD EPYC).", "r²SCAN single point with band energies, 2 runs (10 atoms, 72 k-points): 9 s (bands at 54 k-points) and 12 s (bands at 163 k-points) on 4 vCPUs (AMD EPYC).", "r²SCAN+SOC single point with band energies (10 atoms, 72 k-points, with a search for the band edges over many further k-points): 14 s on 16 vCPUs (AMD EPYC).", "Together these used 6.3 vCPU-minutes."]}}